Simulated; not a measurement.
{"formula": "TlSCN", "space_group": "Pbcm", "property": "Bader charges", "method": {"name": "r²SCAN, with Bader's analysis of the density", "program": "our DFT code", "known_error": "In our tests on over 100 crystals, our DFT code's and VASP's mean charges of an element differed by 0.01 e in the median, and by about 0.3 e at most, in perchlorates, where our DFT code's match a calculation with all the electrons."}, "notes": ["A Bader charge is not an oxidation state: in a salt it's usually smaller, and in an alloy it also counts how the atoms share the space.", "Our own script averages the atoms' charges, and gives any maximum of the density on a bond between two like atoms of a non-metal or metalloid to those atoms.", "The values leave out spin–orbit coupling.", "The remaining notes are on the crystal's structure and ground state.", "The gap in r²SCAN is typically 20 to 30% too narrow, by our tests.", "With spin–orbit coupling a gap in r²SCAN is usually too narrow, so it needn't be nearer the real one than the gap without."], "structure": {"cell": {"a": 6.81, "b": 6.78, "c": 7.526}, "sites": [["Tl", "4c", 0.2083, 0.25, 0], ["C", "4d", 0.2382, 0.7193, 0.25], ["N", "4d", 0.118, 0.5937, 0.25], ["S", "4d", 0.4032, 0.8936, 0.25]], "relaxed_in": "r²SCAN", "starting_structure": "a calculated one from the Materials Cloud three-dimensional crystals database, as copied in the data set Massive Atomic Diversity"}, "values": {"mean_charges_e": {"Tl": 0.75, "C": 0.51, "N": -1.41, "S": 0.14}, "mean_basin_volumes_Å3": {"Tl": 29.7, "C": 11.1, "N": 19.2, "S": 26.9}}, "ground_state": {"method": "r²SCAN", "program": "our DFT code", "energy_above_hull_meV_per_atom": 165, "magnetic_order": "none"}, "run_times": {"this_property": ["Our DFT code, r²SCAN single point with Bader charges (16 atoms, 120 k-points): 28 s on 4 vCPUs (AMD EPYC)."]}}